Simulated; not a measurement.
{"formula": "LaNiPoO6", "space_group": "C2", "property": "refractive index and optical absorption", "method": {"name": "r²SCAN+U by independent particles, moved to HSE06's gap, without excitons, local fields, phonons or spin–orbit coupling", "program": "dft", "known_error": "We have no test on magnets, and in our tests on 54 other crystals with direct gaps over 1.2 eV, it missed the refractive index measured below the gap by 3% on average."}, "notes": ["The onsets share the error of HSE06's gap. In our tests on 44 magnetic insulators of 3d metals, HSE06 missed the measured gap, mostly an edge of absorption, by 0.7 eV on average, and was usually too wide.", "Coordinates of k are in the reciprocal axes of the conventional cell.", "The remaining notes are on the crystal's structure and ground state.", "Nearly all the compounds of Po from which the hull is built are copies of like elements' compounds, so a missing competing phase is likelier than usual.", "In our tests on oxides, the gap in r²SCAN with a U missed measured ones by 0.5 eV on average, and was about as often too wide as too narrow.", "r²SCAN+U can choose the wrong magnetic order, or give one to a crystal that really has none."], "caution": "Some of these results are doubtful; see the notes after them.", "structure": {"cell": {"a": 5.344, "b": 8.847, "c": 5.283, "beta": 91.86}, "sites": [["La", "2a", 0, 0, 0], ["Ni", "2b", 0, 0.6746, 0.5], ["Po", "2b", 0, 0.3364, 0.5], ["O", "4c", 0.1326, 0.5193, 0.7067], ["O", "4c", 0.1857, 0.1931, 0.7335], ["O", "4c", 0.1754, 0.8215, 0.7]], "relaxed_in": "r²SCAN+U (U = 2.4 eV on Ni)", "starting_structure": "a guess, made by putting other elements into another crystal's structure, with its cell estimated from like compounds, by learned potentials and a fit to DFT's volumes"}, "values": {"refractive_index_at_long_wavelengths": 2.15, "electronic_permittivity": 4.64, "refractive_index_at_589_nm": 2.27, "refractive_index_at_589_nm_by_polarisation": {"at 31° from c": 2.12, "at 33° from a": 2.29, "along b": 2.38}, "birefringence_at_long_wavelengths": 0.205, "birefringence_at_589_nm": 0.257, "abbe_number": null, "onset_of_direct_absorption_at_1_per_μm_eV": 2.67, "onset_above_band_gap_eV": 0.12, "onset_of_direct_absorption_at_10_per_μm_eV": 2.91, "direct_absorption_at_589_nm_per_μm": 0, "efficiency_of_an_ideal_solar_cell_0.5_μm_thick_by_direct_absorption_percent": 7.2}, "ground_state": {"method": "r²SCAN+U", "program": "dft", "energy_above_hull_meV_per_atom": 47, "magnetic_order": "ferromagnetic"}, "notes_on_the_results": {"notes": ["Every transition is moved up by 1.51 eV, which makes the least direct gap 2.66 eV, as in HSE06. The band gap in HSE06 is 2.54 eV, and without phonons nothing is absorbed between the two.", "The transition across r²SCAN+U's least direct gap, at the zone-boundary point k = (0, 1, 0.5), is weak: its Kane energy 2|p|²/m is 0.06 eV, as a mean over polarisations. The first transition at that point whose mean Kane energy is 1 eV or more lies 2.81 eV higher.", "Some polarisation reaches 1 per μm at 2.66 eV, and at 2.79 eV all of them do, a spread of 0.13 eV. The first polarisation lies at 8° from a and the last along b, 90° apart.", "Up to 10 eV, the mean ε₂, smoothed by 0.1 eV, has 5 peaks, of which the lowest in energy and the most prominent are 1.2 at 2.9 eV, 4.7 at 5.5 eV, 4.0 at 6.5 eV and 6.2 at 9.1 eV.", "The mean index rises by 0.1343 from 656 to 486 nm, for an Abbe number of 9.4, which doesn't count, since the crystal absorbs at or near those wavelengths.", "Sunlight (AM1.5G) offers 5.7 mA/cm² above the band gap of 2.54 eV, of which a film 500 nm thick on a mirror, with no reflection at its front, absorbs 3.5 by direct transitions. With only the radiative loss of a perfect absorber with that gap, a film's efficiency would be 7.2%. That is as uncertain as the absorption near the edge.", "The shift exceeds the gap that it corrects, so the strength of the absorption near the edge is uncertain. Where that absorption is strong, the index is uncertain too, even at long wavelengths. In a magnet one shift for all transitions is crude, and those within an ion's own shell, which colour many such crystals, are missing. If p, d or f levels of Po form a band edge, spin–orbit coupling mixes them, which can brighten a weak or forbidden transition, though not one that parity forbids, and can shrink the spread between polarisations. r²SCAN+U misplaces the f levels of La, so the transitions from or to them are unreliable."]}, "run_times": {"this_property": ["HSE06 single point with band energies (9 atoms, 63 k-points, bands at 9 k-points, spin-polarised): 2.0 min on 16 vCPUs (Intel Xeon).", "r²SCAN+U single point with independent-particle optics, 2 runs (9 atoms, 384 k-points, spin-polarised): 72 s (1 k-point for the optics, 30 empty bands) and 3.5 min (45 empty bands, k·p interpolation between the k-points) on 16 vCPUs.", "Together these used 1.8 vCPU-hours."]}}